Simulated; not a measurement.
{"formula": "BaTiO3", "space_group": "P4mm", "property": "relaxed structure and ground state", "method": {"name": "rev-vdW-DF2", "program": "VASP 6.6.1", "in_general": "The crystal is relaxed with density functional theory in VASP, a plane-wave PAW code, using rev-vdW-DF2, a nonlocal van der Waals functional, with spin. DFT starts from a learned potential's guess (PET-MAD or PET-OMat) where that lies near the starting structure, and from the starting structure too where the guess goes far. A few collinear magnetic orders are tried wherever a moment survives, and the relaxation keeps the starting symmetry unless such an order lowers it. All this is at 0 K, for perfectly ordered crystals, without zero-point energy, spin–orbit coupling or a Hubbard U. VASP gives the energies, forces and stresses, and our own optimiser moves the atoms and the cell, with the stress corrected for the finite cutoff."}, "values": {"volume_Å3_per_atom": 12.92, "density_g_per_cm3": 5.99, "formation_energy_eV_per_atom": -3.338, "band_gap_eV": 1.84, "least_direct_gap_eV": 2.25, "magnetic_order": "none"}, "structure": {"cell": {"a": 3.979, "c": 4.082}, "sites": [["Ba", "1a", 0, 0, 0], ["Ti", "1b", 0.5, 0.5, 0.4834], ["O", "1b", 0.5, 0.5, 0.0322], ["O", "2c", 0.5, 0, 0.5197]], "relaxed_in": "rev-vdW-DF2", "starting_structure": "a measured one from the Crystallography Open Database", "before_relaxation": {"space_group": "P4mm", "cell": {"a": 3.99, "c": 4.023}, "sites": [["Ba", "1a", 0, 0, 0], ["Ti", "1b", 0.5, 0.5, 0.478], ["O", "1b", 0.5, 0.5, 0.021], ["O", "2c", 0.5, 0, 0.512]]}}, "measured": ["Measured at 298 K: a = 3.990 Å and c = 4.023 Å (Aimi et al., Journal of the Ceramic Society of Japan, 2020; COD 1559964). The relaxed volume is 0.9% larger. In the measured cell, the relaxed fractional coordinates put every atom within 0.03 Å of its measured place."], "notes_on_the_results": {"notes": ["Relaxed BaTiO₃: space group P4mm, 5 atoms in the primitive cell, 12.92 Å³ per atom, 5.99 g/cm³", "Neighbours: Ba has 12 O (4 at 2.79, 4 at 2.82 and 4 at 2.91 Å) [BaO₁₂ cuboctahedron]. Ti has 6 O (1 at 1.84, 4 at 1.99 and 1 at 2.24 Å) [TiO₆ octahedron, uneven bonds, angles 86 to 94°]. O1 has 2 Ti at 1.84 and 2.24 Å (180° apart) and 4 Ba at 2.82 Å. O2 has 2 Ti at 1.99 Å (171° apart) and 4 Ba (2 at 2.79 and 2 at 2.91 Å). The shortest Ba–Ti distance is 3.44 Å, Ba–Ba 3.98 Å and Ti–Ti 3.98 Å.", "Formation energy: −3.338 eV per atom, from bcc Ba (space group Im-3m), ω-Ti (space group P6/mmm; rev-vdW-DF2 puts this form 11 meV per atom lower than hcp Ti) and O₂ molecules.", "Magnetism: no moments survive from a start with parallel spins.", "Band gap (rev-vdW-DF2): 1.84 eV, indirect, from A to Γ. The least direct gap is 2.25 eV, at Γ."]}, "run_times": {"this_calculation": ["VASP, rev-vdW-DF2 single point (5 atoms, 5×5×5 k-mesh, spin-polarised, light settings): 32 s on 16 vCPUs (AMD EPYC).", "The learned potential PET-OMat, finite-difference Hessian to precondition DFT's relaxation, 3 runs (5 atoms): 8 to 11 s each on 4 vCPUs (AMD EPYC), summing to 28 s.", "VASP, rev-vdW-DF2 relaxation, 3 runs (5 atoms, 3 steps): from 38 s to 3.0 min (both of those: 5×5×5 k-mesh) on 16 vCPUs, summing to 4.3 min.", "VASP, rev-vdW-DF2 single point with band energies (5 atoms, 128 k-points, bands at 96 k-points): 40 s on 16 vCPUs (AMD EPYC).", "Together these used 91 vCPU-minutes."]}}